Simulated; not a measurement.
{"formula": "BaSc(AsO4)2", "space_group": "C2/m", "property": "orbital make-up of the electronic states", "method": {"name": "r²SCAN, with Löwdin's projections of the states", "program": "our DFT code", "known_error": "In our tests on 61 crystals, our DFT code and VASP agreed within 0.05 eV on a centre and 1 point on a share nine times in ten, but another choice of orbitals often changes a share by 10 to 60% of itself, and typically moves a centre by 0.1 eV, or by 0.3 for an early metal's d and 0.7 for a metal's p."}, "notes": ["Our DFT code projects the states on free atoms' orbitals, made orthogonal by Löwdin's method, and our own script averages over energy, so counts and shares are approximate.", "A shell's centre is the mean energy of the middle 80% of its filled states, over all its element's atoms, and its marks are the means around their 10% and 90% points. Its count includes its share of the bonds, so a formally empty shell has one too.", "What a shell has below the lowest energy that is counted, as in the 2s bands of N, O and F, is left out, so its count can be short.", "Energies are from the valence-band top, and states are counted down to −12 eV, or −17 for Ba 5p and As 4s. A shell may have gaps between its marks, so its centre is a mean and needn't be a level. Weight in a distant band can pull a mark far out, and the centre too.", "The shares of the highest filled and the lowest empty state are means over any states that are degenerate with them. Those within 0.3 eV can differ, since a flatter band nearby can outweigh that state.", "The rest of the states lies in shells that aren't named, such as most elements' outer s, or in no orbital, as between the atoms. Most metals' empty p shells aren't projected on, so their neighbours' counts and shares take in part of that weight.", "The empty d shell of Ba is projected on for the shares, and not for the counts.", "The d shells of Ba and Sc are wide enough to take in part of the neighbours' states, so their weight in the filled states can be too high.", "These states are calculated without spin–orbit coupling, which would split Ba 5p.", "The remaining notes are on the crystal's structure and ground state.", "Where the moments lie on non-metals, the gap in r²SCAN can be far narrower than a hybrid functional's.", "r²SCAN can choose the wrong magnetic order, or give one to a crystal that really has none."], "caution": "The crystal's structure or ground state is in some doubt; see the notes after the results.", "structure": {"cell": {"a": 9.549, "b": 5.579, "c": 7.271, "beta": 96.62}, "sites": [["Ba", "2a", 0, 0, 0], ["Sc", "2c", 0, 0, 0.5], ["As", "4i", 0.3454, 0, 0.7426], ["O", "4i", 0.169, 0, 0.7116], ["O", "4i", 0.3813, 0, 0.9819], ["O", "8j", 0.0875, 0.2477, 0.3335]], "relaxed_in": "r²SCAN", "starting_structure": "a calculated one from the Alexandria database"}, "values": {"filled_shells": {"Ba 5p": {"electrons_per_atom": 5.9, "centre_eV": -10.19, "lower_mark_eV": -10.3, "upper_mark_eV": -9.2}, "Sc 3d": {"electrons_per_atom": 1.1, "centre_eV": -3.0, "lower_mark_eV": -6.4, "upper_mark_eV": -1.2}, "As 4s": {"electrons_per_atom": 0.5, "centre_eV": -7.99, "lower_mark_eV": -8.4, "upper_mark_eV": -7.7}, "As 4p": {"electrons_per_atom": 1.1, "centre_eV": -4.42, "lower_mark_eV": -5.1, "upper_mark_eV": -2.7}, "O 2p": {"electrons_per_atom": 5.0, "centre_eV": -2.13, "lower_mark_eV": -5.4, "upper_mark_eV": -0.6}}, "shares_within_0.3_eV_of_the_valence_band_top_percent": {"O 2p": 98, "the rest": 1}, "shares_within_0.3_eV_of_the_conduction_band_bottom_percent": {"O 2p": 93, "As 4p": 2, "Ba 5d": 1, "Sc 3d": 1, "the rest": 4}, "shares_of_the_highest_filled_state_percent": {"O 2p": 99, "the rest": 1}, "shares_of_the_lowest_empty_state_percent": {"O 2p": 91, "As 4p": 3, "Sc 3d": 2, "the rest": 4}, "other_spins_edge_below_the_valence_band_top_eV": 0.02, "other_spins_edge_above_the_conduction_band_bottom_eV": 3.33, "top_and_bottom_have_opposite_spins": false}, "ground_state": {"method": "r²SCAN", "program": "our DFT code", "energy_above_hull_meV_per_atom": 98, "magnetic_order": "ferromagnetic", "kind_of_order_is_decided_in_this_method": false}, "notes_on_the_results": {"notes": ["The highest energy at which Ba 5p holds most of the states is −10.01 eV, and the next band begins 1.45 eV above that.", "The remaining notes are on the crystal's structure and ground state.", "The crystal's relaxation began in space group P-3m1 with 12 atoms in the primitive cell, and didn't keep that symmetry.", "The magnetic order is undecided, since the lowest states are too close to rank with confidence.", "The gap depends on the order: in r²SCAN and on the same k-points, another state, with opposed spins and no net moment, has a gap that is 0.08 eV wider."]}, "run_times": {"this_property": ["Our DFT code, r²SCAN single point with density of states, 2 runs (24 atoms, 75 k-points, 847-point k-mesh for the density of states, spin-polarised): 92 s to 2.1 min each on 16 vCPUs (AMD EPYC).", "Of these, the runs added for the analysis of the shells (methods run: r²SCAN) used 25 vCPU-minutes.", "Of these, the runs added for the analysis of the band edges (methods run: r²SCAN) used 33 vCPU-minutes.", "A calculation may also rest on runs that weren't added for it."]}}